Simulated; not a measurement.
{"series": "H beside an impurity on one O site of β-Ga₂O₃ (at O103) in a stack of amorphous Al₂O₃ on β-Ga₂O₃(-201), by the impurity", "what_changes": "the impurity", "about": "These values are gathered from the members' own records, and the series may have further members that aren't given here. A pair of members is compared in the methods that have both. The methods disagree on it if two put it in opposite orders, each by more than any stated margin, and it's otherwise too close to tell if one is within that margin. Signs are counted likewise. A percentage is null where the mean size is within the margin. Agreement between methods doesn't show that they're right.", "quantities": [{"quantity": "the binding energy against the free atoms or radicals, in eV, with the Fermi level at mid-gap in β-Ga₂O₃", "methods_and_checks": ["Plane-wave PAW DFT, with waves that fade out about a cutoff of 510 eV and end at 561, the one k-point (¼, ¼, ¼) and 0.01 eV of Gaussian smearing. The meta-GGA r²SCAN and the screened hybrid HSE06 each relaxed all the atoms, at a fixed lattice. The learned potential PET-MAD proposed the forms. Each defect is in its lowest held charge, and a group such as OH is whole unless a note says otherwise. A layer's band edges are calculated apart, in the same functional on a k-mesh, and lined up by the potential at its inner atoms. They are the bulk material's, and lack a thin layer's confinement, though a monolayer's are those of the lone sheet. A crystal's have r²SCAN's shift from spin–orbit coupling, which nothing else has, and a glass's lie in the tails of its bands. Against 10 measured activation energies of H₂'s reaction with dangling bonds and of the H's loss, with zero-point terms, HSE06 was 0.35 eV off on average (16% of their size). That missed our marks, but beat predicting no change between like cases. The others' mean misses were: HISS 0.36 eV (17%), r²SCAN 0.39 eV (18%). At the Si and Ge of a channel, its barriers counted from H₂ in the gas were on average 0.33 eV too low (21%), and its energies to free an H atom 0.48 eV too high (18%). Some of the measured barriers count from H₂ dissolved in the oxide, which could move that first error by 0.1 eV (6%) either way. Those are all in Si, SiGe, SiC or SiO₂, and no other material's, passivant's or step's energy was checked. r²SCAN's anharmonic X–H stretches were on average 2.6% from 12 measured ones, some of them on free surfaces. That failed our check, as it did no better between like cases than predicting no change. Against 10 measured levels of dangling bonds at Si and SiC under SiO₂, HSE06 was 0.58 eV off on average (28% of the gap). That failed our check, as it did no better between like cases than predicting no change. On Si its +1/0 levels were on average 0.31 eV too low (28%), and its 0/−1 levels 0.13 eV too high (12%). On SiC those of a C adatom over a second-layer C, which may not be the measured centre, were 2.01 eV too high (62%). Against 46 measured levels of main-group defects in bulk crystals, placed in the middle of such stacks' channels, HSE06 gave a value for 43, and was 0.13 eV off on average (7% of the gap). That missed our marks, but beat predicting no change between like cases. Against 24 measured levels of transition metals placed likewise, HSE06 was 0.18 eV off on average (13% of the gap). That passed our check. Against 9 measured levels in insulators, which are less surely assigned, HSE06 gave a value for 7, and was 0.54 eV off on average (8% of the insulator's calculated gap), mostly too low. That missed our marks, but beat predicting no change between like cases. Against 36 measured valence offsets at insulators, HSE06 was 0.73 eV off on average (36% of their size), mostly too low. That missed our marks, but beat predicting no change between like cases. HSE06's isotropic hyperfine couplings were a median of 22% from 9 measured ones. That missed our marks, but beat predicting no change between like cases. For amorphous Al₂O₃ on β-Ga₂O₃(-201), the HSE06 barrier for holes from β-Ga₂O₃ into amorphous Al₂O₃, as a mean over its interfaces, is 0.77 eV (14% of the latter layer's calculated gap) under the median of 3 laboratories' measurements, which span 0.8 eV. On amorphous Al₂O₃ on β-Ga₂O₃(-201): The Al₂O₃ has partly ordered, following the crystal, with its O in five planes, so it is no true glass, though its band edges are taken as the glass's."], "members": [{"member": "C", "note": "At mid-gap HSE06 has the charge +4 when bare, and +3 with the passivant. In HSE06's charge +5 and +4 the passivant isn't bonded to C271, as it is in the rest. A level between the two sorts moves the passivant, which may have a barrier. Bare: In HSE06 these atoms have left their sites in the clean stack, by up to 1.8 Å: in charge +4 and +3, C271. The energies and levels of such a charge include that rearrangement. With the passivant: In HSE06 these atoms have left their sites in the clean stack, by up to 1.8 Å: in charge +5, +4 and +3, C271. The energies and levels of such a charge include that rearrangement. With the passivant: In HSE06 the far atoms' potential fits the model of charge +5 poorly, so its correction is less sure.", "HSE06": 2.99, "HISS": 2.97, "r²SCAN": 3.22}, {"member": "N", "note": "In HSE06's charge +6, +5, +4, +3 and +1 the passivant isn't bonded to N271, as it is in the rest. A level between the two sorts moves the passivant, which may have a barrier. Bare: In HSE06 these atoms have left their sites in the clean stack, by up to 1.8 Å: in charge +5, Ga41. The energies and levels of such a charge include that rearrangement. Bare: In HSE06 the far atoms' potential fits the model of charge +5 and +4 poorly, so its correction is less sure. With the passivant: In HSE06 these atoms have left their sites in the clean stack, by up to 1.8 Å: in charge +6, Ga41. The energies and levels of such a charge include that rearrangement. With the passivant: In charge +1 the atoms ended in different forms in HSE06 and r²SCAN, so part of their difference is one of structure. With the passivant: In HSE06 the far atoms' potential fits the model of charge +6 and +5 poorly, so its correction is less sure.", "HSE06": 4.52, "HISS": 4.53, "r²SCAN": 4.49}], "agreement": {"margin": 0.05, "all methods": {"on_each_member's_sign": {"agree": 2, "disagree": 0}, "on_each_pair's_order": {"agree": 1, "disagree": 0}}, "HISS against HSE06": {"on_each_member's_sign": {"agree": 2, "disagree": 0}, "on_each_pair's_order": {"agree": 1, "disagree": 0}, "mean_difference": -0.005, "mean_absolute_difference_as_percent_of_the_mean_size": 0.4, "mean_absolute_difference_in_changes_between_members_as_percent_of_their_mean_size": 2.0}, "r²SCAN against HSE06": {"on_each_member's_sign": {"agree": 2, "disagree": 0}, "on_each_pair's_order": {"agree": 1, "disagree": 0}, "mean_difference": 0.1, "mean_absolute_difference_as_percent_of_the_mean_size": 3.5, "mean_absolute_difference_in_changes_between_members_as_percent_of_their_mean_size": 17.0}}}, {"quantity": "the energy that passivation takes up, in eV, with atoms exchanged with their elements and the Fermi level at mid-gap in β-Ga₂O₃", "methods_and_checks": ["Plane-wave PAW DFT, with waves that fade out about a cutoff of 510 eV and end at 561, the one k-point (¼, ¼, ¼) and 0.01 eV of Gaussian smearing. The meta-GGA r²SCAN and the screened hybrid HSE06 each relaxed all the atoms, at a fixed lattice. The learned potential PET-MAD proposed the forms. Each defect is in its lowest held charge, and a group such as OH is whole unless a note says otherwise. A layer's band edges are calculated apart, in the same functional on a k-mesh, and lined up by the potential at its inner atoms. They are the bulk material's, and lack a thin layer's confinement, though a monolayer's are those of the lone sheet. A crystal's have r²SCAN's shift from spin–orbit coupling, which nothing else has, and a glass's lie in the tails of its bands. Against 10 measured activation energies of H₂'s reaction with dangling bonds and of the H's loss, with zero-point terms, HSE06 was 0.35 eV off on average (16% of their size). That missed our marks, but beat predicting no change between like cases. The others' mean misses were: HISS 0.36 eV (17%), r²SCAN 0.39 eV (18%). At the Si and Ge of a channel, its barriers counted from H₂ in the gas were on average 0.33 eV too low (21%), and its energies to free an H atom 0.48 eV too high (18%). Some of the measured barriers count from H₂ dissolved in the oxide, which could move that first error by 0.1 eV (6%) either way. Those are all in Si, SiGe, SiC or SiO₂, and no other material's, passivant's or step's energy was checked. r²SCAN's anharmonic X–H stretches were on average 2.6% from 12 measured ones, some of them on free surfaces. That failed our check, as it did no better between like cases than predicting no change. Against 10 measured levels of dangling bonds at Si and SiC under SiO₂, HSE06 was 0.58 eV off on average (28% of the gap). That failed our check, as it did no better between like cases than predicting no change. On Si its +1/0 levels were on average 0.31 eV too low (28%), and its 0/−1 levels 0.13 eV too high (12%). On SiC those of a C adatom over a second-layer C, which may not be the measured centre, were 2.01 eV too high (62%). Against 46 measured levels of main-group defects in bulk crystals, placed in the middle of such stacks' channels, HSE06 gave a value for 43, and was 0.13 eV off on average (7% of the gap). That missed our marks, but beat predicting no change between like cases. Against 24 measured levels of transition metals placed likewise, HSE06 was 0.18 eV off on average (13% of the gap). That passed our check. Against 9 measured levels in insulators, which are less surely assigned, HSE06 gave a value for 7, and was 0.54 eV off on average (8% of the insulator's calculated gap), mostly too low. That missed our marks, but beat predicting no change between like cases. Against 36 measured valence offsets at insulators, HSE06 was 0.73 eV off on average (36% of their size), mostly too low. That missed our marks, but beat predicting no change between like cases. HSE06's isotropic hyperfine couplings were a median of 22% from 9 measured ones. That missed our marks, but beat predicting no change between like cases. For amorphous Al₂O₃ on β-Ga₂O₃(-201), the HSE06 barrier for holes from β-Ga₂O₃ into amorphous Al₂O₃, as a mean over its interfaces, is 0.77 eV (14% of the latter layer's calculated gap) under the median of 3 laboratories' measurements, which span 0.8 eV. On amorphous Al₂O₃ on β-Ga₂O₃(-201): The Al₂O₃ has partly ordered, following the crystal, with its O in five planes, so it is no true glass, though its band edges are taken as the glass's."], "members": [{"member": "C", "note": "At mid-gap HSE06 has the charge +4 when bare, and +3 with the passivant. In HSE06's charge +5 and +4 the passivant isn't bonded to C271, as it is in the rest. A level between the two sorts moves the passivant, which may have a barrier. Bare: In HSE06 these atoms have left their sites in the clean stack, by up to 1.8 Å: in charge +4 and +3, C271. The energies and levels of such a charge include that rearrangement. With the passivant: In HSE06 these atoms have left their sites in the clean stack, by up to 1.8 Å: in charge +5, +4 and +3, C271. The energies and levels of such a charge include that rearrangement. With the passivant: In HSE06 the far atoms' potential fits the model of charge +5 poorly, so its correction is less sure.", "HSE06": -0.73, "HISS": -0.71, "r²SCAN": -0.88}, {"member": "N", "note": "In HSE06's charge +6, +5, +4, +3 and +1 the passivant isn't bonded to N271, as it is in the rest. A level between the two sorts moves the passivant, which may have a barrier. Bare: In HSE06 these atoms have left their sites in the clean stack, by up to 1.8 Å: in charge +5, Ga41. The energies and levels of such a charge include that rearrangement. Bare: In HSE06 the far atoms' potential fits the model of charge +5 and +4 poorly, so its correction is less sure. With the passivant: In HSE06 these atoms have left their sites in the clean stack, by up to 1.8 Å: in charge +6, Ga41. The energies and levels of such a charge include that rearrangement. With the passivant: In charge +1 the atoms ended in different forms in HSE06 and r²SCAN, so part of their difference is one of structure. With the passivant: In HSE06 the far atoms' potential fits the model of charge +6 and +5 poorly, so its correction is less sure.", "HSE06": -2.26, "HISS": -2.27, "r²SCAN": -2.15}], "agreement": {"margin": 0.05, "all methods": {"on_each_member's_sign": {"agree": 2, "disagree": 0}, "on_each_pair's_order": {"agree": 1, "disagree": 0}}, "HISS against HSE06": {"on_each_member's_sign": {"agree": 2, "disagree": 0}, "on_each_pair's_order": {"agree": 1, "disagree": 0}, "mean_difference": 0.005, "mean_absolute_difference_as_percent_of_the_mean_size": 1.0, "mean_absolute_difference_in_changes_between_members_as_percent_of_their_mean_size": 2.0}, "r²SCAN against HSE06": {"on_each_member's_sign": {"agree": 2, "disagree": 0}, "on_each_pair's_order": {"agree": 1, "disagree": 0}, "mean_difference": -0.02, "mean_absolute_difference_as_percent_of_the_mean_size": 8.7, "mean_absolute_difference_in_changes_between_members_as_percent_of_their_mean_size": 17.0}}}, {"quantity": "the level +5/+4 with the passivant, in eV over the valence edge of β-Ga₂O₃", "methods_and_checks": ["Plane-wave PAW DFT, with waves that fade out about a cutoff of 510 eV and end at 561, the one k-point (¼, ¼, ¼) and 0.01 eV of Gaussian smearing. The meta-GGA r²SCAN and the screened hybrid HSE06 each relaxed all the atoms, at a fixed lattice. The learned potential PET-MAD proposed the forms. Each defect is in its lowest held charge, and a group such as OH is whole unless a note says otherwise. A layer's band edges are calculated apart, in the same functional on a k-mesh, and lined up by the potential at its inner atoms. They are the bulk material's, and lack a thin layer's confinement, though a monolayer's are those of the lone sheet. A crystal's have r²SCAN's shift from spin–orbit coupling, which nothing else has, and a glass's lie in the tails of its bands. Against 10 measured activation energies of H₂'s reaction with dangling bonds and of the H's loss, with zero-point terms, HSE06 was 0.35 eV off on average (16% of their size). That missed our marks, but beat predicting no change between like cases. The others' mean misses were: HISS 0.36 eV (17%), r²SCAN 0.39 eV (18%). At the Si and Ge of a channel, its barriers counted from H₂ in the gas were on average 0.33 eV too low (21%), and its energies to free an H atom 0.48 eV too high (18%). Some of the measured barriers count from H₂ dissolved in the oxide, which could move that first error by 0.1 eV (6%) either way. Those are all in Si, SiGe, SiC or SiO₂, and no other material's, passivant's or step's energy was checked. r²SCAN's anharmonic X–H stretches were on average 2.6% from 12 measured ones, some of them on free surfaces. That failed our check, as it did no better between like cases than predicting no change. Against 10 measured levels of dangling bonds at Si and SiC under SiO₂, HSE06 was 0.58 eV off on average (28% of the gap). That failed our check, as it did no better between like cases than predicting no change. On Si its +1/0 levels were on average 0.31 eV too low (28%), and its 0/−1 levels 0.13 eV too high (12%). On SiC those of a C adatom over a second-layer C, which may not be the measured centre, were 2.01 eV too high (62%). Against 46 measured levels of main-group defects in bulk crystals, placed in the middle of such stacks' channels, HSE06 gave a value for 43, and was 0.13 eV off on average (7% of the gap). That missed our marks, but beat predicting no change between like cases. Against 24 measured levels of transition metals placed likewise, HSE06 was 0.18 eV off on average (13% of the gap). That passed our check. Against 9 measured levels in insulators, which are less surely assigned, HSE06 gave a value for 7, and was 0.54 eV off on average (8% of the insulator's calculated gap), mostly too low. That missed our marks, but beat predicting no change between like cases. Against 36 measured valence offsets at insulators, HSE06 was 0.73 eV off on average (36% of their size), mostly too low. That missed our marks, but beat predicting no change between like cases. HSE06's isotropic hyperfine couplings were a median of 22% from 9 measured ones. That missed our marks, but beat predicting no change between like cases. For amorphous Al₂O₃ on β-Ga₂O₃(-201), the HSE06 barrier for holes from β-Ga₂O₃ into amorphous Al₂O₃, as a mean over its interfaces, is 0.77 eV (14% of the latter layer's calculated gap) under the median of 3 laboratories' measurements, which span 0.8 eV. On amorphous Al₂O₃ on β-Ga₂O₃(-201): The Al₂O₃ has partly ordered, following the crystal, with its O in five planes, so it is no true glass, though its band edges are taken as the glass's."], "members": [{"member": "C", "note": "In HSE06 these two charges are never the lowest together. In HSE06's charge +5 and +4 the passivant isn't bonded to C271, as it is in the rest. A level between the two sorts moves the passivant, which may have a barrier. Bare: In HSE06 these atoms have left their sites in the clean stack, by up to 1.8 Å: in charge +4 and +3, C271. The energies and levels of such a charge include that rearrangement. With the passivant: In HSE06 these atoms have left their sites in the clean stack, by up to 1.8 Å: in charge +5, +4 and +3, C271. The energies and levels of such a charge include that rearrangement. With the passivant: In HSE06 the far atoms' potential fits the model of charge +5 poorly, so its correction is less sure.", "HSE06": 2.49, "HISS": 3.1, "TASK": 1.7, "r²SCAN": 1.44}, {"member": "N", "note": "In HSE06 these two charges are never the lowest together. In HSE06's charge +6, +5, +4, +3 and +1 the passivant isn't bonded to N271, as it is in the rest. A level between the two sorts moves the passivant, which may have a barrier. Bare: In HSE06 these atoms have left their sites in the clean stack, by up to 1.8 Å: in charge +5, Ga41. The energies and levels of such a charge include that rearrangement. Bare: In HSE06 the far atoms' potential fits the model of charge +5 and +4 poorly, so its correction is less sure. With the passivant: In HSE06 these atoms have left their sites in the clean stack, by up to 1.8 Å: in charge +6, Ga41. The energies and levels of such a charge include that rearrangement. With the passivant: In charge +1 the atoms ended in different forms in HSE06 and r²SCAN, so part of their difference is one of structure. With the passivant: In HSE06 the far atoms' potential fits the model of charge +6 and +5 poorly, so its correction is less sure.", "HSE06": 0.59, "HISS": 1.04, "TASK": -0.37}], "agreement": {"margin": 0.05, "HISS against HSE06": {"on_each_member's_sign": {"agree": 2, "disagree": 0}, "on_each_pair's_order": {"agree": 1, "disagree": 0}, "mean_difference": 0.53, "mean_absolute_difference_as_percent_of_the_mean_size": 34.4, "mean_absolute_difference_in_changes_between_members_as_percent_of_their_mean_size": 8.4}, "TASK against HSE06": {"on_each_member's_sign": {"agree": 1, "disagree": 1}, "on_each_pair's_order": {"agree": 1, "disagree": 0}, "mean_difference": -0.875, "mean_absolute_difference_as_percent_of_the_mean_size": 56.8, "mean_absolute_difference_in_changes_between_members_as_percent_of_their_mean_size": 8.9}}}, {"quantity": "the level +5/+3 with the passivant, in eV over the valence edge of β-Ga₂O₃", "methods_and_checks": ["Plane-wave PAW DFT, with waves that fade out about a cutoff of 510 eV and end at 561, the one k-point (¼, ¼, ¼) and 0.01 eV of Gaussian smearing. The meta-GGA r²SCAN and the screened hybrid HSE06 each relaxed all the atoms, at a fixed lattice. The learned potential PET-MAD proposed the forms. Each defect is in its lowest held charge, and a group such as OH is whole unless a note says otherwise. A layer's band edges are calculated apart, in the same functional on a k-mesh, and lined up by the potential at its inner atoms. They are the bulk material's, and lack a thin layer's confinement, though a monolayer's are those of the lone sheet. A crystal's have r²SCAN's shift from spin–orbit coupling, which nothing else has, and a glass's lie in the tails of its bands. Against 10 measured activation energies of H₂'s reaction with dangling bonds and of the H's loss, with zero-point terms, HSE06 was 0.35 eV off on average (16% of their size). That missed our marks, but beat predicting no change between like cases. The others' mean misses were: HISS 0.36 eV (17%), r²SCAN 0.39 eV (18%). At the Si and Ge of a channel, its barriers counted from H₂ in the gas were on average 0.33 eV too low (21%), and its energies to free an H atom 0.48 eV too high (18%). Some of the measured barriers count from H₂ dissolved in the oxide, which could move that first error by 0.1 eV (6%) either way. Those are all in Si, SiGe, SiC or SiO₂, and no other material's, passivant's or step's energy was checked. r²SCAN's anharmonic X–H stretches were on average 2.6% from 12 measured ones, some of them on free surfaces. That failed our check, as it did no better between like cases than predicting no change. Against 10 measured levels of dangling bonds at Si and SiC under SiO₂, HSE06 was 0.58 eV off on average (28% of the gap). That failed our check, as it did no better between like cases than predicting no change. On Si its +1/0 levels were on average 0.31 eV too low (28%), and its 0/−1 levels 0.13 eV too high (12%). On SiC those of a C adatom over a second-layer C, which may not be the measured centre, were 2.01 eV too high (62%). Against 46 measured levels of main-group defects in bulk crystals, placed in the middle of such stacks' channels, HSE06 gave a value for 43, and was 0.13 eV off on average (7% of the gap). That missed our marks, but beat predicting no change between like cases. Against 24 measured levels of transition metals placed likewise, HSE06 was 0.18 eV off on average (13% of the gap). That passed our check. Against 9 measured levels in insulators, which are less surely assigned, HSE06 gave a value for 7, and was 0.54 eV off on average (8% of the insulator's calculated gap), mostly too low. That missed our marks, but beat predicting no change between like cases. Against 36 measured valence offsets at insulators, HSE06 was 0.73 eV off on average (36% of their size), mostly too low. That missed our marks, but beat predicting no change between like cases. HSE06's isotropic hyperfine couplings were a median of 22% from 9 measured ones. That missed our marks, but beat predicting no change between like cases. For amorphous Al₂O₃ on β-Ga₂O₃(-201), the HSE06 barrier for holes from β-Ga₂O₃ into amorphous Al₂O₃, as a mean over its interfaces, is 0.77 eV (14% of the latter layer's calculated gap) under the median of 3 laboratories' measurements, which span 0.8 eV. On amorphous Al₂O₃ on β-Ga₂O₃(-201): The Al₂O₃ has partly ordered, following the crystal, with its O in five planes, so it is no true glass, though its band edges are taken as the glass's."], "members": [{"member": "C", "note": "In HSE06's charge +5 and +4 the passivant isn't bonded to C271, as it is in the rest. A level between the two sorts moves the passivant, which may have a barrier. Bare: In HSE06 these atoms have left their sites in the clean stack, by up to 1.8 Å: in charge +4 and +3, C271. The energies and levels of such a charge include that rearrangement. With the passivant: In HSE06 these atoms have left their sites in the clean stack, by up to 1.8 Å: in charge +5, +4 and +3, C271. The energies and levels of such a charge include that rearrangement. With the passivant: In HSE06 the far atoms' potential fits the model of charge +5 poorly, so its correction is less sure.", "HSE06": 1.78, "HISS": 2.44, "TASK": 0.91, "r²SCAN": 0.79}, {"member": "N", "note": "In HSE06's charge +6, +5, +4, +3 and +1 the passivant isn't bonded to N271, as it is in the rest. A level between the two sorts moves the passivant, which may have a barrier. Bare: In HSE06 these atoms have left their sites in the clean stack, by up to 1.8 Å: in charge +5, Ga41. The energies and levels of such a charge include that rearrangement. Bare: In HSE06 the far atoms' potential fits the model of charge +5 and +4 poorly, so its correction is less sure. With the passivant: In HSE06 these atoms have left their sites in the clean stack, by up to 1.8 Å: in charge +6, Ga41. The energies and levels of such a charge include that rearrangement. With the passivant: In charge +1 the atoms ended in different forms in HSE06 and r²SCAN, so part of their difference is one of structure. With the passivant: In HSE06 the far atoms' potential fits the model of charge +6 and +5 poorly, so its correction is less sure.", "HSE06": 0.47, "HISS": 1.01, "TASK": -0.37}], "agreement": {"margin": 0.05, "HISS against HSE06": {"on_each_member's_sign": {"agree": 2, "disagree": 0}, "on_each_pair's_order": {"agree": 1, "disagree": 0}, "mean_difference": 0.6, "mean_absolute_difference_as_percent_of_the_mean_size": 53.3, "mean_absolute_difference_in_changes_between_members_as_percent_of_their_mean_size": 9.2}, "TASK against HSE06": {"on_each_member's_sign": {"agree": 1, "disagree": 1}, "on_each_pair's_order": {"agree": 1, "disagree": 0}, "mean_difference": -0.855, "mean_absolute_difference_as_percent_of_the_mean_size": 76.0, "mean_absolute_difference_in_changes_between_members_as_percent_of_their_mean_size": 2.3}}}, {"quantity": "the level +4/+3 with the passivant, in eV over the valence edge of β-Ga₂O₃", "methods_and_checks": ["Plane-wave PAW DFT, with waves that fade out about a cutoff of 510 eV and end at 561, the one k-point (¼, ¼, ¼) and 0.01 eV of Gaussian smearing. The meta-GGA r²SCAN and the screened hybrid HSE06 each relaxed all the atoms, at a fixed lattice. The learned potential PET-MAD proposed the forms. Each defect is in its lowest held charge, and a group such as OH is whole unless a note says otherwise. A layer's band edges are calculated apart, in the same functional on a k-mesh, and lined up by the potential at its inner atoms. They are the bulk material's, and lack a thin layer's confinement, though a monolayer's are those of the lone sheet. A crystal's have r²SCAN's shift from spin–orbit coupling, which nothing else has, and a glass's lie in the tails of its bands. Against 10 measured activation energies of H₂'s reaction with dangling bonds and of the H's loss, with zero-point terms, HSE06 was 0.35 eV off on average (16% of their size). That missed our marks, but beat predicting no change between like cases. The others' mean misses were: HISS 0.36 eV (17%), r²SCAN 0.39 eV (18%). At the Si and Ge of a channel, its barriers counted from H₂ in the gas were on average 0.33 eV too low (21%), and its energies to free an H atom 0.48 eV too high (18%). Some of the measured barriers count from H₂ dissolved in the oxide, which could move that first error by 0.1 eV (6%) either way. Those are all in Si, SiGe, SiC or SiO₂, and no other material's, passivant's or step's energy was checked. r²SCAN's anharmonic X–H stretches were on average 2.6% from 12 measured ones, some of them on free surfaces. That failed our check, as it did no better between like cases than predicting no change. Against 10 measured levels of dangling bonds at Si and SiC under SiO₂, HSE06 was 0.58 eV off on average (28% of the gap). That failed our check, as it did no better between like cases than predicting no change. On Si its +1/0 levels were on average 0.31 eV too low (28%), and its 0/−1 levels 0.13 eV too high (12%). On SiC those of a C adatom over a second-layer C, which may not be the measured centre, were 2.01 eV too high (62%). Against 46 measured levels of main-group defects in bulk crystals, placed in the middle of such stacks' channels, HSE06 gave a value for 43, and was 0.13 eV off on average (7% of the gap). That missed our marks, but beat predicting no change between like cases. Against 24 measured levels of transition metals placed likewise, HSE06 was 0.18 eV off on average (13% of the gap). That passed our check. Against 9 measured levels in insulators, which are less surely assigned, HSE06 gave a value for 7, and was 0.54 eV off on average (8% of the insulator's calculated gap), mostly too low. That missed our marks, but beat predicting no change between like cases. Against 36 measured valence offsets at insulators, HSE06 was 0.73 eV off on average (36% of their size), mostly too low. That missed our marks, but beat predicting no change between like cases. HSE06's isotropic hyperfine couplings were a median of 22% from 9 measured ones. That missed our marks, but beat predicting no change between like cases. For amorphous Al₂O₃ on β-Ga₂O₃(-201), the HSE06 barrier for holes from β-Ga₂O₃ into amorphous Al₂O₃, as a mean over its interfaces, is 0.77 eV (14% of the latter layer's calculated gap) under the median of 3 laboratories' measurements, which span 0.8 eV. On amorphous Al₂O₃ on β-Ga₂O₃(-201): The Al₂O₃ has partly ordered, following the crystal, with its O in five planes, so it is no true glass, though its band edges are taken as the glass's."], "members": [{"member": "C", "note": "In HSE06 these two charges are never the lowest together. In HSE06's charge +5 and +4 the passivant isn't bonded to C271, as it is in the rest. A level between the two sorts moves the passivant, which may have a barrier. Bare: In HSE06 these atoms have left their sites in the clean stack, by up to 1.8 Å: in charge +4 and +3, C271. The energies and levels of such a charge include that rearrangement. With the passivant: In HSE06 these atoms have left their sites in the clean stack, by up to 1.8 Å: in charge +5, +4 and +3, C271. The energies and levels of such a charge include that rearrangement. With the passivant: In HSE06 the far atoms' potential fits the model of charge +5 poorly, so its correction is less sure.", "HSE06": 1.08, "HISS": 1.78, "TASK": 0.12, "r²SCAN": 0.14}, {"member": "N", "note": "In HSE06 these two charges are never the lowest together. In HSE06's charge +6, +5, +4, +3 and +1 the passivant isn't bonded to N271, as it is in the rest. A level between the two sorts moves the passivant, which may have a barrier. Bare: In HSE06 these atoms have left their sites in the clean stack, by up to 1.8 Å: in charge +5, Ga41. The energies and levels of such a charge include that rearrangement. Bare: In HSE06 the far atoms' potential fits the model of charge +5 and +4 poorly, so its correction is less sure. With the passivant: In HSE06 these atoms have left their sites in the clean stack, by up to 1.8 Å: in charge +6, Ga41. The energies and levels of such a charge include that rearrangement. With the passivant: In charge +1 the atoms ended in different forms in HSE06 and r²SCAN, so part of their difference is one of structure. With the passivant: In HSE06 the far atoms' potential fits the model of charge +6 and +5 poorly, so its correction is less sure.", "HSE06": 0.35, "HISS": 0.98, "TASK": -0.37}], "agreement": {"margin": 0.05, "HISS against HSE06": {"on_each_member's_sign": {"agree": 2, "disagree": 0}, "on_each_pair's_order": {"agree": 1, "disagree": 0}, "mean_difference": 0.665, "mean_absolute_difference_as_percent_of_the_mean_size": 93.0, "mean_absolute_difference_in_changes_between_members_as_percent_of_their_mean_size": 9.6}, "TASK against HSE06": {"on_each_member's_sign": {"agree": 1, "disagree": 1}, "on_each_pair's_order": {"agree": 1, "disagree": 0}, "mean_difference": -0.84, "mean_absolute_difference_as_percent_of_the_mean_size": 117.5, "mean_absolute_difference_in_changes_between_members_as_percent_of_their_mean_size": 32.9}}}, {"quantity": "the level +3/+2 with the passivant, in eV over the valence edge of β-Ga₂O₃", "methods_and_checks": ["Plane-wave PAW DFT, with waves that fade out about a cutoff of 510 eV and end at 561, the one k-point (¼, ¼, ¼) and 0.01 eV of Gaussian smearing. The meta-GGA r²SCAN and the screened hybrid HSE06 each relaxed all the atoms, at a fixed lattice. The learned potential PET-MAD proposed the forms. Each defect is in its lowest held charge, and a group such as OH is whole unless a note says otherwise. A layer's band edges are calculated apart, in the same functional on a k-mesh, and lined up by the potential at its inner atoms. They are the bulk material's, and lack a thin layer's confinement, though a monolayer's are those of the lone sheet. A crystal's have r²SCAN's shift from spin–orbit coupling, which nothing else has, and a glass's lie in the tails of its bands. Against 10 measured activation energies of H₂'s reaction with dangling bonds and of the H's loss, with zero-point terms, HSE06 was 0.35 eV off on average (16% of their size). That missed our marks, but beat predicting no change between like cases. The others' mean misses were: HISS 0.36 eV (17%), r²SCAN 0.39 eV (18%). At the Si and Ge of a channel, its barriers counted from H₂ in the gas were on average 0.33 eV too low (21%), and its energies to free an H atom 0.48 eV too high (18%). Some of the measured barriers count from H₂ dissolved in the oxide, which could move that first error by 0.1 eV (6%) either way. Those are all in Si, SiGe, SiC or SiO₂, and no other material's, passivant's or step's energy was checked. r²SCAN's anharmonic X–H stretches were on average 2.6% from 12 measured ones, some of them on free surfaces. That failed our check, as it did no better between like cases than predicting no change. Against 10 measured levels of dangling bonds at Si and SiC under SiO₂, HSE06 was 0.58 eV off on average (28% of the gap). That failed our check, as it did no better between like cases than predicting no change. On Si its +1/0 levels were on average 0.31 eV too low (28%), and its 0/−1 levels 0.13 eV too high (12%). On SiC those of a C adatom over a second-layer C, which may not be the measured centre, were 2.01 eV too high (62%). Against 46 measured levels of main-group defects in bulk crystals, placed in the middle of such stacks' channels, HSE06 gave a value for 43, and was 0.13 eV off on average (7% of the gap). That missed our marks, but beat predicting no change between like cases. Against 24 measured levels of transition metals placed likewise, HSE06 was 0.18 eV off on average (13% of the gap). That passed our check. Against 9 measured levels in insulators, which are less surely assigned, HSE06 gave a value for 7, and was 0.54 eV off on average (8% of the insulator's calculated gap), mostly too low. That missed our marks, but beat predicting no change between like cases. Against 36 measured valence offsets at insulators, HSE06 was 0.73 eV off on average (36% of their size), mostly too low. That missed our marks, but beat predicting no change between like cases. HSE06's isotropic hyperfine couplings were a median of 22% from 9 measured ones. That missed our marks, but beat predicting no change between like cases. For amorphous Al₂O₃ on β-Ga₂O₃(-201), the HSE06 barrier for holes from β-Ga₂O₃ into amorphous Al₂O₃, as a mean over its interfaces, is 0.77 eV (14% of the latter layer's calculated gap) under the median of 3 laboratories' measurements, which span 0.8 eV. On amorphous Al₂O₃ on β-Ga₂O₃(-201): The Al₂O₃ has partly ordered, following the crystal, with its O in five planes, so it is no true glass, though its band edges are taken as the glass's."], "members": [{"member": "C", "note": "In HSE06 these two charges are never the lowest together. In HSE06's charge +5 and +4 the passivant isn't bonded to C271, as it is in the rest. A level between the two sorts moves the passivant, which may have a barrier. Bare: In HSE06 these atoms have left their sites in the clean stack, by up to 1.8 Å: in charge +4 and +3, C271. The energies and levels of such a charge include that rearrangement. With the passivant: In HSE06 these atoms have left their sites in the clean stack, by up to 1.8 Å: in charge +5, +4 and +3, C271. The energies and levels of such a charge include that rearrangement. With the passivant: In HSE06 the far atoms' potential fits the model of charge +5 poorly, so its correction is less sure.", "HSE06": 2.88, "HISS": 3.5, "TASK": 1.84, "r²SCAN": 1.78}, {"member": "N", "note": "In HSE06's charge +6, +5, +4, +3 and +1 the passivant isn't bonded to N271, as it is in the rest. A level between the two sorts moves the passivant, which may have a barrier. Bare: In HSE06 these atoms have left their sites in the clean stack, by up to 1.8 Å: in charge +5, Ga41. The energies and levels of such a charge include that rearrangement. Bare: In HSE06 the far atoms' potential fits the model of charge +5 and +4 poorly, so its correction is less sure. With the passivant: In HSE06 these atoms have left their sites in the clean stack, by up to 1.8 Å: in charge +6, Ga41. The energies and levels of such a charge include that rearrangement. With the passivant: In charge +1 the atoms ended in different forms in HSE06 and r²SCAN, so part of their difference is one of structure. With the passivant: In HSE06 the far atoms' potential fits the model of charge +6 and +5 poorly, so its correction is less sure.", "HSE06": 1.17, "HISS": 1.83, "TASK": 0.31, "r²SCAN": 0.28}], "agreement": {"margin": 0.05, "HISS against HSE06": {"on_each_member's_sign": {"agree": 2, "disagree": 0}, "on_each_pair's_order": {"agree": 1, "disagree": 0}, "mean_difference": 0.64, "mean_absolute_difference_as_percent_of_the_mean_size": 31.6, "mean_absolute_difference_in_changes_between_members_as_percent_of_their_mean_size": 2.3}, "TASK against HSE06": {"on_each_member's_sign": {"agree": 2, "disagree": 0}, "on_each_pair's_order": {"agree": 1, "disagree": 0}, "mean_difference": -0.95, "mean_absolute_difference_as_percent_of_the_mean_size": 46.9, "mean_absolute_difference_in_changes_between_members_as_percent_of_their_mean_size": 10.5}, "r²SCAN against HSE06": {"on_each_member's_sign": {"agree": 2, "disagree": 0}, "on_each_pair's_order": {"agree": 1, "disagree": 0}, "mean_difference": -0.995, "mean_absolute_difference_as_percent_of_the_mean_size": 49.1, "mean_absolute_difference_in_changes_between_members_as_percent_of_their_mean_size": 12.3}}}, {"quantity": "the level +2/+1 with the passivant, in eV over the valence edge of β-Ga₂O₃", "methods_and_checks": ["Plane-wave PAW DFT, with waves that fade out about a cutoff of 510 eV and end at 561, the one k-point (¼, ¼, ¼) and 0.01 eV of Gaussian smearing. The meta-GGA r²SCAN and the screened hybrid HSE06 each relaxed all the atoms, at a fixed lattice. The learned potential PET-MAD proposed the forms. Each defect is in its lowest held charge, and a group such as OH is whole unless a note says otherwise. A layer's band edges are calculated apart, in the same functional on a k-mesh, and lined up by the potential at its inner atoms. They are the bulk material's, and lack a thin layer's confinement, though a monolayer's are those of the lone sheet. A crystal's have r²SCAN's shift from spin–orbit coupling, which nothing else has, and a glass's lie in the tails of its bands. Against 10 measured activation energies of H₂'s reaction with dangling bonds and of the H's loss, with zero-point terms, HSE06 was 0.35 eV off on average (16% of their size). That missed our marks, but beat predicting no change between like cases. The others' mean misses were: HISS 0.36 eV (17%), r²SCAN 0.39 eV (18%). At the Si and Ge of a channel, its barriers counted from H₂ in the gas were on average 0.33 eV too low (21%), and its energies to free an H atom 0.48 eV too high (18%). Some of the measured barriers count from H₂ dissolved in the oxide, which could move that first error by 0.1 eV (6%) either way. Those are all in Si, SiGe, SiC or SiO₂, and no other material's, passivant's or step's energy was checked. r²SCAN's anharmonic X–H stretches were on average 2.6% from 12 measured ones, some of them on free surfaces. That failed our check, as it did no better between like cases than predicting no change. Against 10 measured levels of dangling bonds at Si and SiC under SiO₂, HSE06 was 0.58 eV off on average (28% of the gap). That failed our check, as it did no better between like cases than predicting no change. On Si its +1/0 levels were on average 0.31 eV too low (28%), and its 0/−1 levels 0.13 eV too high (12%). On SiC those of a C adatom over a second-layer C, which may not be the measured centre, were 2.01 eV too high (62%). Against 46 measured levels of main-group defects in bulk crystals, placed in the middle of such stacks' channels, HSE06 gave a value for 43, and was 0.13 eV off on average (7% of the gap). That missed our marks, but beat predicting no change between like cases. Against 24 measured levels of transition metals placed likewise, HSE06 was 0.18 eV off on average (13% of the gap). That passed our check. Against 9 measured levels in insulators, which are less surely assigned, HSE06 gave a value for 7, and was 0.54 eV off on average (8% of the insulator's calculated gap), mostly too low. That missed our marks, but beat predicting no change between like cases. Against 36 measured valence offsets at insulators, HSE06 was 0.73 eV off on average (36% of their size), mostly too low. That missed our marks, but beat predicting no change between like cases. HSE06's isotropic hyperfine couplings were a median of 22% from 9 measured ones. That missed our marks, but beat predicting no change between like cases. For amorphous Al₂O₃ on β-Ga₂O₃(-201), the HSE06 barrier for holes from β-Ga₂O₃ into amorphous Al₂O₃, as a mean over its interfaces, is 0.77 eV (14% of the latter layer's calculated gap) under the median of 3 laboratories' measurements, which span 0.8 eV. On amorphous Al₂O₃ on β-Ga₂O₃(-201): The Al₂O₃ has partly ordered, following the crystal, with its O in five planes, so it is no true glass, though its band edges are taken as the glass's."], "members": [{"member": "C", "note": "In HSE06 these two charges are never the lowest together. In HSE06's charge +5 and +4 the passivant isn't bonded to C271, as it is in the rest. A level between the two sorts moves the passivant, which may have a barrier. Bare: In HSE06 these atoms have left their sites in the clean stack, by up to 1.8 Å: in charge +4 and +3, C271. The energies and levels of such a charge include that rearrangement. With the passivant: In HSE06 these atoms have left their sites in the clean stack, by up to 1.8 Å: in charge +5, +4 and +3, C271. The energies and levels of such a charge include that rearrangement. With the passivant: In HSE06 the far atoms' potential fits the model of charge +5 poorly, so its correction is less sure.", "HSE06": 1.98, "HISS": 2.66, "TASK": 1.28, "r²SCAN": 1.15}, {"member": "N", "note": "In HSE06 these two charges are never the lowest together. In HSE06's charge +6, +5, +4, +3 and +1 the passivant isn't bonded to N271, as it is in the rest. A level between the two sorts moves the passivant, which may have a barrier. Bare: In HSE06 these atoms have left their sites in the clean stack, by up to 1.8 Å: in charge +5, Ga41. The energies and levels of such a charge include that rearrangement. Bare: In HSE06 the far atoms' potential fits the model of charge +5 and +4 poorly, so its correction is less sure. With the passivant: In HSE06 these atoms have left their sites in the clean stack, by up to 1.8 Å: in charge +6, Ga41. The energies and levels of such a charge include that rearrangement. With the passivant: In charge +1 the atoms ended in different forms in HSE06 and r²SCAN, so part of their difference is one of structure. With the passivant: In HSE06 the far atoms' potential fits the model of charge +6 and +5 poorly, so its correction is less sure.", "HSE06": 1.61, "HISS": 2.19, "TASK": 0.54, "r²SCAN": 0.53}], "agreement": {"margin": 0.05, "HISS against HSE06": {"on_each_member's_sign": {"agree": 2, "disagree": 0}, "on_each_pair's_order": {"agree": 1, "disagree": 0}, "mean_difference": 0.63, "mean_absolute_difference_as_percent_of_the_mean_size": 35.1, "mean_absolute_difference_in_changes_between_members_as_percent_of_their_mean_size": 27.0}, "TASK against HSE06": {"on_each_member's_sign": {"agree": 2, "disagree": 0}, "on_each_pair's_order": {"agree": 1, "disagree": 0}, "mean_difference": -0.885, "mean_absolute_difference_as_percent_of_the_mean_size": 49.3, "mean_absolute_difference_in_changes_between_members_as_percent_of_their_mean_size": 100.0}, "r²SCAN against HSE06": {"on_each_member's_sign": {"agree": 2, "disagree": 0}, "on_each_pair's_order": {"agree": 1, "disagree": 0}, "mean_difference": -0.955, "mean_absolute_difference_as_percent_of_the_mean_size": 53.2, "mean_absolute_difference_in_changes_between_members_as_percent_of_their_mean_size": 67.6}}}, {"quantity": "the level +1/0 with the passivant, in eV over the valence edge of β-Ga₂O₃", "methods_and_checks": ["Plane-wave PAW DFT, with waves that fade out about a cutoff of 510 eV and end at 561, the one k-point (¼, ¼, ¼) and 0.01 eV of Gaussian smearing. The meta-GGA r²SCAN and the screened hybrid HSE06 each relaxed all the atoms, at a fixed lattice. The learned potential PET-MAD proposed the forms. Each defect is in its lowest held charge, and a group such as OH is whole unless a note says otherwise. A layer's band edges are calculated apart, in the same functional on a k-mesh, and lined up by the potential at its inner atoms. They are the bulk material's, and lack a thin layer's confinement, though a monolayer's are those of the lone sheet. A crystal's have r²SCAN's shift from spin–orbit coupling, which nothing else has, and a glass's lie in the tails of its bands. Against 10 measured activation energies of H₂'s reaction with dangling bonds and of the H's loss, with zero-point terms, HSE06 was 0.35 eV off on average (16% of their size). That missed our marks, but beat predicting no change between like cases. The others' mean misses were: HISS 0.36 eV (17%), r²SCAN 0.39 eV (18%). At the Si and Ge of a channel, its barriers counted from H₂ in the gas were on average 0.33 eV too low (21%), and its energies to free an H atom 0.48 eV too high (18%). Some of the measured barriers count from H₂ dissolved in the oxide, which could move that first error by 0.1 eV (6%) either way. Those are all in Si, SiGe, SiC or SiO₂, and no other material's, passivant's or step's energy was checked. r²SCAN's anharmonic X–H stretches were on average 2.6% from 12 measured ones, some of them on free surfaces. That failed our check, as it did no better between like cases than predicting no change. Against 10 measured levels of dangling bonds at Si and SiC under SiO₂, HSE06 was 0.58 eV off on average (28% of the gap). That failed our check, as it did no better between like cases than predicting no change. On Si its +1/0 levels were on average 0.31 eV too low (28%), and its 0/−1 levels 0.13 eV too high (12%). On SiC those of a C adatom over a second-layer C, which may not be the measured centre, were 2.01 eV too high (62%). Against 46 measured levels of main-group defects in bulk crystals, placed in the middle of such stacks' channels, HSE06 gave a value for 43, and was 0.13 eV off on average (7% of the gap). That missed our marks, but beat predicting no change between like cases. Against 24 measured levels of transition metals placed likewise, HSE06 was 0.18 eV off on average (13% of the gap). That passed our check. Against 9 measured levels in insulators, which are less surely assigned, HSE06 gave a value for 7, and was 0.54 eV off on average (8% of the insulator's calculated gap), mostly too low. That missed our marks, but beat predicting no change between like cases. Against 36 measured valence offsets at insulators, HSE06 was 0.73 eV off on average (36% of their size), mostly too low. That missed our marks, but beat predicting no change between like cases. HSE06's isotropic hyperfine couplings were a median of 22% from 9 measured ones. That missed our marks, but beat predicting no change between like cases. For amorphous Al₂O₃ on β-Ga₂O₃(-201), the HSE06 barrier for holes from β-Ga₂O₃ into amorphous Al₂O₃, as a mean over its interfaces, is 0.77 eV (14% of the latter layer's calculated gap) under the median of 3 laboratories' measurements, which span 0.8 eV. On amorphous Al₂O₃ on β-Ga₂O₃(-201): The Al₂O₃ has partly ordered, following the crystal, with its O in five planes, so it is no true glass, though its band edges are taken as the glass's."], "members": [{"member": "C", "note": "In HSE06 these two charges are never the lowest together. In HSE06's charge +5 and +4 the passivant isn't bonded to C271, as it is in the rest. A level between the two sorts moves the passivant, which may have a barrier. Bare: In HSE06 these atoms have left their sites in the clean stack, by up to 1.8 Å: in charge +4 and +3, C271. The energies and levels of such a charge include that rearrangement. With the passivant: In HSE06 these atoms have left their sites in the clean stack, by up to 1.8 Å: in charge +5, +4 and +3, C271. The energies and levels of such a charge include that rearrangement. With the passivant: In HSE06 the far atoms' potential fits the model of charge +5 poorly, so its correction is less sure.", "HSE06": 2.94, "HISS": 3.59, "TASK": 1.85, "r²SCAN": 1.81}, {"member": "N", "note": "In HSE06 these two charges are never the lowest together. In HSE06's charge +6, +5, +4, +3 and +1 the passivant isn't bonded to N271, as it is in the rest. A level between the two sorts moves the passivant, which may have a barrier. Bare: In HSE06 these atoms have left their sites in the clean stack, by up to 1.8 Å: in charge +5, Ga41. The energies and levels of such a charge include that rearrangement. Bare: In HSE06 the far atoms' potential fits the model of charge +5 and +4 poorly, so its correction is less sure. With the passivant: In HSE06 these atoms have left their sites in the clean stack, by up to 1.8 Å: in charge +6, Ga41. The energies and levels of such a charge include that rearrangement. With the passivant: In charge +1 the atoms ended in different forms in HSE06 and r²SCAN, so part of their difference is one of structure. With the passivant: In HSE06 the far atoms' potential fits the model of charge +6 and +5 poorly, so its correction is less sure.", "HSE06": 0.81, "HISS": 1.45, "TASK": -0.12, "r²SCAN": -0.01}], "agreement": {"margin": 0.05, "HISS against HSE06": {"on_each_member's_sign": {"agree": 2, "disagree": 0}, "on_each_pair's_order": {"agree": 1, "disagree": 0}, "mean_difference": 0.645, "mean_absolute_difference_as_percent_of_the_mean_size": 34.4, "mean_absolute_difference_in_changes_between_members_as_percent_of_their_mean_size": 0.5}, "TASK against HSE06": {"on_each_member's_sign": {"agree": 1, "disagree": 1}, "on_each_pair's_order": {"agree": 1, "disagree": 0}, "mean_difference": -1.01, "mean_absolute_difference_as_percent_of_the_mean_size": 53.9, "mean_absolute_difference_in_changes_between_members_as_percent_of_their_mean_size": 7.5}, "r²SCAN against HSE06": {"on_each_member's_sign": {"agree": 1, "disagree": 0, "too_close_to_tell": 1}, "on_each_pair's_order": {"agree": 1, "disagree": 0}, "mean_difference": -0.975, "mean_absolute_difference_as_percent_of_the_mean_size": 52.0, "mean_absolute_difference_in_changes_between_members_as_percent_of_their_mean_size": 14.6}}}]}